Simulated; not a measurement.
{"formula": "Ti4N3", "space_group": "C2/m", "property": "plasma frequency and Fermi velocity", "method": {"name": "r²SCAN", "program": "The DFT code and BoltzTraP2 26.3.1", "known_error": "In our tests on 28 metals, its plasma frequencies missed the measured ones by 13% in the median and were mostly too high, most of all in the magnets Fe and FeSn, at 1.7 and 2.6 times the measured."}, "notes": ["BoltzTraP2 interpolated the bands from 2017 irreducible k-points. The sums over the Fermi surface are at 300 K, without spin–orbit coupling. The plasma frequency is Drude's, unscreened. All electrons are taken to have one mean free path λ, which isn't calculated. Correlations that make electrons heavier are left out."], "caution": "The crystal's structure or ground state is in some doubt; see the notes after the results.", "values": {"plasma_frequency_eV": 3.62, "rms_fermi_velocity_1e5_m_per_s": 3.81, "resistivity_times_mean_free_path_1e-16_ohm_m2": 14.9, "lowest_plasma_frequency_eV": 3.24, "highest_plasma_frequency_eV": 4.05, "resistivity_times_mean_free_path_along_best_axis_1e-16_ohm_m2": 12.2, "resistivity_times_mean_free_path_along_worst_axis_1e-16_ohm_m2": 18.5}, "structure": {"cell": {"a": 11.072, "b": 2.964, "c": 5.156, "beta": 117.39}, "sites": [["Ti", "4i", 0.1274, 0, 0.4514], ["Ti", "4i", 0.3704, 0, 0.026], ["N", "2a", 0, 0, 0], ["N", "4i", 0.2637, 0, 0.2647]], "relaxed_in": "r²SCAN", "starting_structure": "a calculated one from the Alexandria database"}, "ground_state": {"method": "r²SCAN", "program": "dft", "energy_above_hull_meV_per_atom": 80, "magnetic_order": "none"}, "notes_on_the_results": {"notes": ["The plasma frequency is 4.05 eV at 19° from [10−1], 3.52 at 25° from [101] and 3.24 along b, with a root mean square of 3.62. On their own k-mesh, these sums have 0.37 states per eV and atom at the Fermi level.", "The resistivity times λ is 12.2 × 10⁻¹⁶ Ω m² at 15° from [10−1], 15.5 at 28° from [101] and 18.5 along b, with a harmonic mean of 14.9.", "The remaining notes are on the crystal's structure and ground state.", "Another structure of this formula, one from Alexandria in space group Cmmm, lies 66 meV per atom below the crystal."]}, "run_times": {"this_property": ["r²SCAN single point with band energies, 5 runs (7 atoms, 648 k-points): from 7 s (bands at 282 k-points) to 16 s (bands at 2,017 k-points) on 16 vCPUs (AMD EPYC), summing to 48 s.", "BoltzTraP2, band interpolation and Boltzmann transport, 3 runs (7 atoms, 5 bands): from 4 s (282 irreducible k-points) to 22 s (2,017 irreducible k-points) on 4 vCPUs (AMD EPYC), summing to 31 s.", "Together these used 15 vCPU-minutes."]}}